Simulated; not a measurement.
{"formula": "Sr3GeO", "space_group": "Imma", "property": "band gap under pressure", "method": {"name": "r²SCAN+rVV10, from cells of slightly less and more volume with the shape and atoms relaxed, at 0 K", "program": "dft", "known_error": "In our tests of r²SCAN on nine mostly stiff crystals without moments, the gap's dE/d ln V was on average 1.0 eV from the measured one and its dE/dP 7 meV per GPa, though a soft crystal's error per GPa can be many times that."}, "notes": ["The remaining notes are on the crystal's structure and ground state.", "A measured crystal that otherwise matches it is reported with a distortion to a lower symmetry, which the calculated one lacks."], "caution": "Some of these results are doubtful; see the notes after them.", "structure": {"cell": {"a": 7.086, "b": 10.046, "c": 7.129}, "sites": [["Sr", "4e", 0, 0.25, 0.061], ["Sr", "8g", 0.25, 0.5316, 0.25], ["Ge", "4e", 0, 0.25, 0.5044], ["O", "4a", 0, 0, 0]], "relaxed_in": "r²SCAN+rVV10", "starting_structure": "a guess, made by putting other elements into another crystal's structure, and relaxing or resizing it with learned potentials"}, "values": {"gap_slope_with_pressure_meV_per_GPa": -29.9, "gap_slope_with_log_volume_eV": 1.56, "least_direct_gap_slope_with_log_volume_eV": 1.56, "hydrostatic_bulk_modulus_GPa": 52.0}, "ground_state": {"method": "r²SCAN+rVV10", "program": "dft", "energy_above_hull_meV_per_atom": 0, "band_gap_eV": 0.4, "magnetic_order": "none"}, "notes_on_the_results": {"notes": ["With 2% less and more volume (steps of 0.02 in ln V), and the shape and atoms relaxed, the pressure changes by +1.08 and −0.99 GPa, which is a bulk modulus of 52.0 GPa. Each 1% of volume changes a by 0.34%, b by 0.36% and c by 0.30%.", "The r²SCAN+rVV10 gap changes by −33 meV when squeezed and by +30 meV when stretched, so dE/d ln V is 1.56 eV and dE/dP is −29.9 meV per GPa.", "The gap stays direct, so the least direct gap has nearly the same slope.", "Its elastic constants didn't settle whether the structure is mechanically stable, and these results are for it with its symmetry kept.", "The remaining notes are on the crystal's structure and ground state.", "In r²SCAN+rVV10, a gap as narrow as this crystal's is often half the real one, or less."]}, "run_times": {"this_property": ["r²SCAN+rVV10 relaxation in a fixed cell, 6 runs (10 atoms, 144 k-points): from 5 s (1 step) to 13 s (4 steps) on 16 vCPUs (AMD EPYC), summing to 56 s.", "r²SCAN+rVV10 single point with band energies, 3 runs (10 atoms, bands at 18 k-points): from 10 s (5×5×5 k-mesh) to 13 s (108 k-points) on 4 vCPUs (AMD EPYC), summing to 36 s.", "Together these used 17 vCPU-minutes."]}}